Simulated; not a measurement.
{"series": "dissociative adsorption, as the crystal changes (reaction: Ge₂H₆(g) → GeH₃* + GeH₃*; face: (001)-2×1; cover of the other sites: none; site: whichever two nearby dimer atoms give the lowest path)", "what_changes": "the crystal", "about": "These values are gathered from the members' own records, and the series may have further members that aren't given here. A pair of members is compared in the methods that have both. The methods disagree on it if two put it in opposite orders, each by more than any stated margin, and it's otherwise too close to tell if one is within that margin. Signs are counted likewise. A percentage is null where the mean size is within the margin. Agreement between methods doesn't show that they're right.", "quantities": [{"quantity": "the barrier from the lowest earlier minimum on the surface to the saddle, in eV", "methods_and_checks": ["Plane-wave PAW DFT on slabs in the DFT code, with no zero-point terms. A learned potential proposed the structures, r²SCAN+rVV10 converged them, and any other method is a single point on those. This sort of step missed our check against measurements. Against 3 measured activation energies of hydrides' and HCl's sticking on Si(001) and Ge(001), with zero-point terms added and the lowest of our mechanisms for each, r²SCAN+rVV10 was off by 0.33 eV on average (98% of their mean size), and too low in each. On the same structures the error was 0.26 eV (77%) in HSE06-D3(BJ), 0.21 eV (62%) in rev-vdW-DF2, 0.19 eV (57%) in RPBE. An apparent activation energy of sticking is only a rough measure of the saddle's energy from the gas. RPBE has no dispersion term, so can put a state that dispersion binds, as it does a large adsorbed molecule, far too high. The methods' agreement is therefore also counted without it."], "members": [{"member": "Ge, at whichever two nearby dimer atoms give the lowest path (bare Ge and bare Ge)", "r²SCAN+rVV10": 0.57, "HSE06-D3(BJ)": 0.56, "rev-vdW-DF2": 0.6, "RPBE": 0.76}, {"member": "Si, at whichever two nearby dimer atoms give the lowest path (bare Si and bare Si)", "note": "Its own record lists a doubt.", "r²SCAN+rVV10": 0.62, "HSE06-D3(BJ)": 0.58, "rev-vdW-DF2": 0.6, "RPBE": 0.73}], "agreement": {"margin": 0.03, "all methods but RPBE": {"on_each_member's_sign": {"agree": 2, "disagree": 0}, "on_each_pair's_order": {"agree": 0, "disagree": 0, "too_close_to_tell": 1}}, "all methods": {"on_each_member's_sign": {"agree": 2, "disagree": 0}, "on_each_pair's_order": {"agree": 0, "disagree": 0, "too_close_to_tell": 1}}, "HSE06-D3(BJ) against r²SCAN+rVV10": {"on_each_member's_sign": {"agree": 2, "disagree": 0}, "on_each_pair's_order": {"agree": 0, "disagree": 0, "too_close_to_tell": 1}, "mean_difference": -0.025, "mean_absolute_difference_as_percent_of_the_mean_size": 4.2, "mean_absolute_difference_in_changes_between_members_as_percent_of_their_mean_size": 60.0}, "rev-vdW-DF2 against r²SCAN+rVV10": {"on_each_member's_sign": {"agree": 2, "disagree": 0}, "on_each_pair's_order": {"agree": 0, "disagree": 0, "too_close_to_tell": 1}, "mean_difference": 0.005, "mean_absolute_difference_as_percent_of_the_mean_size": 4.2, "mean_absolute_difference_in_changes_between_members_as_percent_of_their_mean_size": 100.0}, "RPBE against r²SCAN+rVV10": {"on_each_member's_sign": {"agree": 2, "disagree": 0}, "on_each_pair's_order": {"agree": 0, "disagree": 0, "too_close_to_tell": 1}, "mean_difference": 0.15, "mean_absolute_difference_as_percent_of_the_mean_size": 25.2, "mean_absolute_difference_in_changes_between_members_as_percent_of_their_mean_size": 160.0}}}, {"quantity": "the largest rise on the whole way from the reactants to the products, any desorption included, in eV", "methods_and_checks": ["Plane-wave PAW DFT on slabs in the DFT code, with no zero-point terms. A learned potential proposed the structures, r²SCAN+rVV10 converged them, and any other method is a single point on those. This sort of step missed our check against measurements. Against 3 measured activation energies of hydrides' and HCl's sticking on Si(001) and Ge(001), with zero-point terms added and the lowest of our mechanisms for each, r²SCAN+rVV10 was off by 0.33 eV on average (98% of their mean size), and too low in each. On the same structures the error was 0.26 eV (77%) in HSE06-D3(BJ), 0.21 eV (62%) in rev-vdW-DF2, 0.19 eV (57%) in RPBE. An apparent activation energy of sticking is only a rough measure of the saddle's energy from the gas. RPBE has no dispersion term, so can put a state that dispersion binds, as it does a large adsorbed molecule, far too high. The methods' agreement is therefore also counted without it."], "members": [{"member": "Ge, at whichever two nearby dimer atoms give the lowest path (bare Ge and bare Ge)", "r²SCAN+rVV10": 0.57, "HSE06-D3(BJ)": 0.56, "rev-vdW-DF2": 0.6, "RPBE": 0.97}, {"member": "Si, at whichever two nearby dimer atoms give the lowest path (bare Si and bare Si)", "note": "Its own record lists a doubt.", "r²SCAN+rVV10": 0.62, "HSE06-D3(BJ)": 0.58, "rev-vdW-DF2": 0.6, "RPBE": 0.79}], "agreement": {"margin": 0.03, "all methods but RPBE": {"on_each_member's_sign": {"agree": 2, "disagree": 0}, "on_each_pair's_order": {"agree": 0, "disagree": 0, "too_close_to_tell": 1}}, "all methods": {"on_each_member's_sign": {"agree": 2, "disagree": 0}, "on_each_pair's_order": {"agree": 0, "disagree": 1}}, "HSE06-D3(BJ) against r²SCAN+rVV10": {"on_each_member's_sign": {"agree": 2, "disagree": 0}, "on_each_pair's_order": {"agree": 0, "disagree": 0, "too_close_to_tell": 1}, "mean_difference": -0.025, "mean_absolute_difference_as_percent_of_the_mean_size": 4.2, "mean_absolute_difference_in_changes_between_members_as_percent_of_their_mean_size": 60.0}, "rev-vdW-DF2 against r²SCAN+rVV10": {"on_each_member's_sign": {"agree": 2, "disagree": 0}, "on_each_pair's_order": {"agree": 0, "disagree": 0, "too_close_to_tell": 1}, "mean_difference": 0.005, "mean_absolute_difference_as_percent_of_the_mean_size": 4.2, "mean_absolute_difference_in_changes_between_members_as_percent_of_their_mean_size": 100.0}, "RPBE against r²SCAN+rVV10": {"on_each_member's_sign": {"agree": 2, "disagree": 0}, "on_each_pair's_order": {"agree": 0, "disagree": 1}, "mean_difference": 0.285, "mean_absolute_difference_as_percent_of_the_mean_size": 47.9, "mean_absolute_difference_in_changes_between_members_as_percent_of_their_mean_size": 460.0}}}, {"quantity": "the saddle's energy from the gas, in eV", "methods_and_checks": ["Plane-wave PAW DFT on slabs in the DFT code, with no zero-point terms. A learned potential proposed the structures, r²SCAN+rVV10 converged them, and any other method is a single point on those. This sort of step missed our check against measurements. Against 3 measured activation energies of hydrides' and HCl's sticking on Si(001) and Ge(001), with zero-point terms added and the lowest of our mechanisms for each, r²SCAN+rVV10 was off by 0.33 eV on average (98% of their mean size), and too low in each. On the same structures the error was 0.26 eV (77%) in HSE06-D3(BJ), 0.21 eV (62%) in rev-vdW-DF2, 0.19 eV (57%) in RPBE. An apparent activation energy of sticking is only a rough measure of the saddle's energy from the gas. RPBE has no dispersion term, so can put a state that dispersion binds, as it does a large adsorbed molecule, far too high. The methods' agreement is therefore also counted without it."], "members": [{"member": "Ge, at whichever two nearby dimer atoms give the lowest path (bare Ge and bare Ge)", "r²SCAN+rVV10": -0.04, "HSE06-D3(BJ)": -0.23, "rev-vdW-DF2": 0.1, "RPBE": 0.97}, {"member": "Si, at whichever two nearby dimer atoms give the lowest path (bare Si and bare Si)", "note": "Its own record lists a doubt.", "r²SCAN+rVV10": -0.09, "HSE06-D3(BJ)": -0.33, "rev-vdW-DF2": -0.08, "RPBE": 0.79}], "agreement": {"margin": 0.03, "all methods but RPBE": {"on_each_member's_sign": {"agree": 1, "disagree": 1}, "on_each_pair's_order": {"agree": 1, "disagree": 0}}, "all methods": {"on_each_member's_sign": {"agree": 0, "disagree": 2}, "on_each_pair's_order": {"agree": 1, "disagree": 0}}, "HSE06-D3(BJ) against r²SCAN+rVV10": {"on_each_member's_sign": {"agree": 2, "disagree": 0}, "on_each_pair's_order": {"agree": 1, "disagree": 0}, "mean_difference": -0.215, "mean_absolute_difference_as_percent_of_the_mean_size": 330.8, "mean_absolute_difference_in_changes_between_members_as_percent_of_their_mean_size": 100.0}, "rev-vdW-DF2 against r²SCAN+rVV10": {"on_each_member's_sign": {"agree": 1, "disagree": 1}, "on_each_pair's_order": {"agree": 1, "disagree": 0}, "mean_difference": 0.075, "mean_absolute_difference_as_percent_of_the_mean_size": 115.4, "mean_absolute_difference_in_changes_between_members_as_percent_of_their_mean_size": 260.0}, "RPBE against r²SCAN+rVV10": {"on_each_member's_sign": {"agree": 0, "disagree": 2}, "on_each_pair's_order": {"agree": 1, "disagree": 0}, "mean_difference": 0.945, "mean_absolute_difference_as_percent_of_the_mean_size": 1453.8, "mean_absolute_difference_in_changes_between_members_as_percent_of_their_mean_size": 260.0}}}, {"quantity": "the adsorption energy, in eV", "methods_and_checks": ["Plane-wave PAW DFT on slabs in the DFT code, with no zero-point terms. A learned potential proposed the structures, r²SCAN+rVV10 converged them, and any other method is a single point on those. This sort of step missed our check against measurements. Against 3 measured activation energies of hydrides' and HCl's sticking on Si(001) and Ge(001), with zero-point terms added and the lowest of our mechanisms for each, r²SCAN+rVV10 was off by 0.33 eV on average (98% of their mean size), and too low in each. On the same structures the error was 0.26 eV (77%) in HSE06-D3(BJ), 0.21 eV (62%) in rev-vdW-DF2, 0.19 eV (57%) in RPBE. An apparent activation energy of sticking is only a rough measure of the saddle's energy from the gas. RPBE has no dispersion term, so can put a state that dispersion binds, as it does a large adsorbed molecule, far too high. The methods' agreement is therefore also counted without it."], "members": [{"member": "Ge, at whichever two nearby dimer atoms give the lowest path (bare Ge and bare Ge)", "r²SCAN+rVV10": -0.61, "HSE06-D3(BJ)": -0.79, "rev-vdW-DF2": -0.5, "RPBE": 0.21}, {"member": "Si, at whichever two nearby dimer atoms give the lowest path (bare Si and bare Si)", "note": "Its own record lists a doubt.", "r²SCAN+rVV10": -0.71, "HSE06-D3(BJ)": -0.92, "rev-vdW-DF2": -0.67, "RPBE": 0.06}], "agreement": {"margin": 0.03, "all methods but RPBE": {"on_each_member's_sign": {"agree": 2, "disagree": 0}, "on_each_pair's_order": {"agree": 1, "disagree": 0}}, "all methods": {"on_each_member's_sign": {"agree": 0, "disagree": 2}, "on_each_pair's_order": {"agree": 1, "disagree": 0}}, "HSE06-D3(BJ) against r²SCAN+rVV10": {"on_each_member's_sign": {"agree": 2, "disagree": 0}, "on_each_pair's_order": {"agree": 1, "disagree": 0}, "mean_difference": -0.195, "mean_absolute_difference_as_percent_of_the_mean_size": 29.5, "mean_absolute_difference_in_changes_between_members_as_percent_of_their_mean_size": 30.0}, "rev-vdW-DF2 against r²SCAN+rVV10": {"on_each_member's_sign": {"agree": 2, "disagree": 0}, "on_each_pair's_order": {"agree": 1, "disagree": 0}, "mean_difference": 0.075, "mean_absolute_difference_as_percent_of_the_mean_size": 11.4, "mean_absolute_difference_in_changes_between_members_as_percent_of_their_mean_size": 70.0}, "RPBE against r²SCAN+rVV10": {"on_each_member's_sign": {"agree": 0, "disagree": 2}, "on_each_pair's_order": {"agree": 1, "disagree": 0}, "mean_difference": 0.795, "mean_absolute_difference_as_percent_of_the_mean_size": 120.5, "mean_absolute_difference_in_changes_between_members_as_percent_of_their_mean_size": 50.0}}}, {"quantity": "the reaction energy, in eV", "methods_and_checks": ["Plane-wave PAW DFT on slabs in the DFT code, with no zero-point terms. A learned potential proposed the structures, r²SCAN+rVV10 converged them, and any other method is a single point on those. This sort of step missed our check against measurements. Against 3 measured activation energies of hydrides' and HCl's sticking on Si(001) and Ge(001), with zero-point terms added and the lowest of our mechanisms for each, r²SCAN+rVV10 was off by 0.33 eV on average (98% of their mean size), and too low in each. On the same structures the error was 0.26 eV (77%) in HSE06-D3(BJ), 0.21 eV (62%) in rev-vdW-DF2, 0.19 eV (57%) in RPBE. An apparent activation energy of sticking is only a rough measure of the saddle's energy from the gas. RPBE has no dispersion term, so can put a state that dispersion binds, as it does a large adsorbed molecule, far too high. The methods' agreement is therefore also counted without it."], "members": [{"member": "Ge, at whichever two nearby dimer atoms give the lowest path (bare Ge and bare Ge)", "r²SCAN+rVV10": -1.97, "HSE06-D3(BJ)": -2.14, "rev-vdW-DF2": -1.61, "RPBE": -1.05}, {"member": "Si, at whichever two nearby dimer atoms give the lowest path (bare Si and bare Si)", "note": "Its own record lists a doubt.", "r²SCAN+rVV10": -2.57, "HSE06-D3(BJ)": -2.76, "rev-vdW-DF2": -2.36, "RPBE": -1.74}], "agreement": {"margin": 0.03, "all methods but RPBE": {"on_each_member's_sign": {"agree": 2, "disagree": 0}, "on_each_pair's_order": {"agree": 1, "disagree": 0}}, "all methods": {"on_each_member's_sign": {"agree": 2, "disagree": 0}, "on_each_pair's_order": {"agree": 1, "disagree": 0}}, "HSE06-D3(BJ) against r²SCAN+rVV10": {"on_each_member's_sign": {"agree": 2, "disagree": 0}, "on_each_pair's_order": {"agree": 1, "disagree": 0}, "mean_difference": -0.18, "mean_absolute_difference_as_percent_of_the_mean_size": 7.9, "mean_absolute_difference_in_changes_between_members_as_percent_of_their_mean_size": 3.3}, "rev-vdW-DF2 against r²SCAN+rVV10": {"on_each_member's_sign": {"agree": 2, "disagree": 0}, "on_each_pair's_order": {"agree": 1, "disagree": 0}, "mean_difference": 0.285, "mean_absolute_difference_as_percent_of_the_mean_size": 12.6, "mean_absolute_difference_in_changes_between_members_as_percent_of_their_mean_size": 25.0}, "RPBE against r²SCAN+rVV10": {"on_each_member's_sign": {"agree": 2, "disagree": 0}, "on_each_pair's_order": {"agree": 1, "disagree": 0}, "mean_difference": 0.875, "mean_absolute_difference_as_percent_of_the_mean_size": 38.5, "mean_absolute_difference_in_changes_between_members_as_percent_of_their_mean_size": 15.0}}}]}